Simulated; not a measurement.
{"formula": "MgIrPdGa", "space_group": "Pmmm", "property": "plasma frequency and Fermi velocity", "method": {"name": "r²SCAN", "program": "The DFT code and BoltzTraP2 26.3.1", "known_error": "In our tests on 28 metals, its plasma frequencies missed the measured ones by 13% in the median and were mostly too high, most of all in the magnets Fe and FeSn, at 1.7 and 2.6 times the measured."}, "notes": ["BoltzTraP2 interpolated the bands from 564 irreducible k-points. The sums over the Fermi surface are at 300 K, without spin–orbit coupling. The plasma frequency is Drude's, unscreened. All electrons are taken to have one mean free path λ, which isn't calculated. Correlations that make electrons heavier are left out."], "values": {"plasma_frequency_eV": 5.61, "rms_fermi_velocity_1e5_m_per_s": 7.86, "resistivity_times_mean_free_path_1e-16_ohm_m2": 13.4, "lowest_plasma_frequency_eV": 4.66, "highest_plasma_frequency_eV": 6.15, "resistivity_times_mean_free_path_along_best_axis_1e-16_ohm_m2": 11.2, "resistivity_times_mean_free_path_along_worst_axis_1e-16_ohm_m2": 19.5}, "structure": {"cell": {"a": 3.044, "b": 4.273, "c": 4.427}, "sites": [["Mg", "1a", 0, 0, 0], ["Ir", "1d", 0.5, 0, 0.5], ["Pd", "1f", 0.5, 0.5, 0], ["Ga", "1g", 0, 0.5, 0.5]], "relaxed_in": "r²SCAN", "starting_structure": "a calculated one from the Alexandria database"}, "ground_state": {"method": "r²SCAN", "program": "dft", "energy_above_hull_meV_per_atom": 0, "magnetic_order": "none"}, "notes_on_the_results": {"notes": ["The plasma frequency is 6.15 eV along b, 5.92 along c and 4.66 along a, with a root mean square of 5.61. On their own k-mesh, these sums have 0.28 states per eV and atom at the Fermi level.", "The resistivity times λ is 11.2 × 10⁻¹⁶ Ω m² along b, 12.1 along c and 19.5 along a, with a harmonic mean of 13.4."]}, "run_times": {"this_property": ["r²SCAN single point with band energies, 3 runs (4 atoms, 756 k-points): from 10 s (bands at 216 k-points) to 13 s (bands at 320 k-points) on 4 vCPUs (AMD EPYC), summing to 36 s.", "BoltzTraP2, band interpolation and Boltzmann transport, 2 runs (4 atoms, 3 bands): 8 s (216 irreducible k-points) and 10 s (564 irreducible k-points) on 4 vCPUs (AMD EPYC).", "Together these used 3.6 vCPU-minutes."]}}